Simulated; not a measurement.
{"formula": "CdIn2Se4", "space_group": "I-4", "property": "Bader charges", "method": {"name": "r²SCAN+rVV10, with Bader's analysis of the density", "program": "our DFT code", "known_error": "In our tests on over 100 crystals, our DFT code's and VASP's mean charges of an element differed by 0.01 e in the median, and by about 0.3 e at most, in perchlorates, where our DFT code's match a calculation with all the electrons."}, "notes": ["A Bader charge is not an oxidation state: in a salt it's usually smaller, and in an alloy it also counts how the atoms share the space.", "Our own script averages the atoms' charges, and gives any maximum of the density on a bond between two like atoms of a non-metal or metalloid to those atoms.", "The remaining notes are on the crystal's structure and ground state.", "The gap in r²SCAN+rVV10 is typically 20 to 30% too narrow, by our tests."], "values": {"mean_charges_e": {"Cd": 0.78, "In": 1.12, "Se": -0.76}, "mean_basin_volumes_Å3": {"Cd": 21.9, "In": 21.0, "Se": 34.0}}, "structure": {"cell": {"a": 5.881, "c": 11.56}, "sites": [["Cd", "2a", 0, 0, 0], ["In", "2b", 0, 0, 0.5], ["In", "2c", 0, 0.5, 0.25], ["Se", "8g", 0.2245, 0.2673, 0.6377]], "relaxed_in": "r²SCAN+rVV10", "starting_structure": "a calculated one from the Materials Project"}, "ground_state": {"method": "r²SCAN+rVV10", "program": "our DFT code", "energy_above_hull_meV_per_atom": 0, "magnetic_order": "none"}, "run_times": {"this_property": ["Our DFT code, r²SCAN+rVV10 single point with Bader charges (7 atoms, 200 k-points): 27 s on 4 vCPUs (AMD EPYC)."]}}